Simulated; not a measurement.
{"material": "amorphous Ho₀.₆Dy₀.₄O₁.₅ on GaN", "family": "amorphous insulators on GaN and silicon carbide", "design": {"channel": "GaN", "host": "Ho", "guest": "Dy", "share": 0.4, "nitrogen": 0}, "what": "one periodic stack of amorphous Ho₀.₆Dy₀.₄O₁.₅ and GaN(0001), with two interfaces", "formula": "Dy16Ga120Ho24H18N120O69", "method": "Quenched from the melt with the learned potential PET-MAD, and partly relaxed in r²SCAN (our DFT code) with the channel's inner planes held. The barriers use this stack's line-up, HSE06 edges for the channel, and dielectric-dependent PBE0 edges for the vibrating glass. The channel is two mirrored halves, whose backs are capped with hydrogen and face each other across a gap.", "check_against_measurements": {"summary": "Barriers for holes were compared with 18 photoemission values from three groups, mostly of simple oxides on GaN. A change of insulator within one group's values was 0.63 eV off, against 1.03 eV for predicting no change, but among the metal oxides alone it was hardly better than predicting no change. Barriers for electrons failed the same check (1.6 eV off, no better than no change), and oxynitrides, the interface's own dipole and the other properties are unchecked.", "properties": {"barrier for holes": {"bar": "missed, with an error in a change of 0.63 eV, where 0.5 was allowed and predicting no change gives 1.03", "least_change_taken_as_resolved": "0.65 eV"}}, "failed": {"barrier for electrons": "an error in a change of 1.63 eV, against a bar of 0.50 and 1.60 for predicting no change"}}, "known_limit": "Against 12 measured cases on GaN and SiC, ten of this method's conduction edges were within about 0.8 eV, as often high as low. MgO's was about 3 eV too low, and that of an oxide of Al and Ti 1.5 eV too high. So a change in the barrier for electrons between insulators was no better than predicting none. Where our DFT code holds a lanthanide's 4f shell in the core, it uses pslibrary's PAW files with an added f projector. That projector was set by agreement with VASP, so a repeat in VASP isn't wholly independent.", "caveats": ["The learned potential treated Dy as Y. DFT has Dy with its 4f shell in the core, so the edges leave out any 4f levels.", "The learned potential treated Ho as Y. DFT has Ho with its 4f shell in the core, so the edges leave out any 4f levels.", "By our own rule, a cell is partly crystallised if its cations' strongest Bragg peak is over half a perfect crystal's. Glassy ones have 0.15 to 0.4 of it, and some lie between.", "The hybrid's gaps of these glasses can miss those of real films by about 2 eV either way. Silica's is 9.9 eV against a measured 8.9 (Afanas'ev and Stesmans, 2000), and MgO's barriers on GaN are 2.3 eV for holes and 0.1 for electrons, against a measured 1.2 and 2.8 (Supardan and colleagues, 2019)."], "quench_ps": 13.8, "partly_crystallised": false, "strongest_bragg_peak_of_the_cations": 0.311, "barriers_ev": {"electrons": 0.948, "holes": 1.267}, "r2scan_gap_at_one_k_point_ev": 2.125, "largest_force_left_ev_angstrom": 0.503, "structure_from_learned_potential": {"lattice_angstrom": [[9.567, 5.524, 0.0], [-9.567, 5.524, 0.0], [0.0, 0.0, 46.081]], "sites_fractional": [["Ga", 0.9969, 0.4929, 0.6099], ["Ga", 0.1594, 0.8258, 0.6111], ["Ga", 0.9956, 0.9912, 0.6106], ["Ga", 0.168, 0.3326, 0.6112], ["Ga", 0.3337, 0.6662, 0.6122], ["Ga", 0.3306, 0.1644, 0.6075], ["Ga", 0.4996, 0.5, 0.6089], ["Ga", 0.6644, 0.8378, 0.6105], ["Ga", 0.4959, 0.9986, 0.6082], ["Ga", 0.6641, 0.3291, 0.5991], ["Ga", 0.8269, 0.6585, 0.6092], ["Ga", 0.8388, 0.1663, 0.6095], ["N", 0.1645, 0.6624, 0.5967], ["N", 0.3264, 0.9943, 0.5949], ["N", 0.1615, 0.1631, 0.5959], ["N", 0.3318, 0.4987, 0.5958], ["N", 0.4958, 0.8318, 0.5952], ["N", 0.4985, 0.3328, 0.5937], ["N", 0.6653, 0.6689, 0.5958], ["N", 0.833, 0.9976, 0.5953], ["N", 0.6687, 0.1635, 0.5944], ["N", 0.8327, 0.4959, 0.5937], ["N", 0.995, 0.8258, 0.5955], ["N", 0.0026, 0.3311, 0.595], ["Ga", 0.1674, 0.6668, 0.5538], ["Ga", 0.3317, 0.9984, 0.5528], ["Ga", 0.1648, 0.1664, 0.5532], ["Ga", 0.3321, 0.5, 0.5534], ["Ga", 0.499, 0.8317, 0.5531], ["Ga", 0.4976, 0.3337, 0.5511], ["Ga", 0.6668, 0.6677, 0.5532], ["Ga", 0.8335, 0.999, 0.5531], ["Ga", 0.6674, 0.1637, 0.5515], ["Ga", 0.8361, 0.5021, 0.5513], ["Ga", 0.0002, 0.8331, 0.5532], ["Ga", 0.0009, 0.3331, 0.553], ["N", 0.0, 0.5, 0.5386], ["N", 0.1667, 0.8333, 0.5386], ["N", 0.0, 0.0, 0.5386], ["N", 0.1667, 0.3333, 0.5386], ["N", 0.3333, 0.6667, 0.5386], ["N", 0.3333, 0.1667, 0.5386], ["N", 0.5, 0.5, 0.5386], ["N", 0.6667, 0.8333, 0.5386], ["N", 0.5, 0.0, 0.5386], ["N", 0.6667, 0.3333, 0.5386], ["N", 0.8333, 0.6667, 0.5386], ["N", 0.8333, 0.1667, 0.5386], ["Ga", 0.0, 0.5, 0.4962], ["Ga", 0.1667, 0.8333, 0.4962], ["Ga", 0.0, 0.0, 0.4962], ["Ga", 0.1667, 0.3333, 0.4962], ["Ga", 0.3333, 0.6667, 0.4962], ["Ga", 0.3333, 0.1667, 0.4962], ["Ga", 0.5, 0.5, 0.4962], ["Ga", 0.6667, 0.8333, 0.4962], ["Ga", 0.5, 0.0, 0.4962], ["Ga", 0.6667, 0.3333, 0.4962], ["Ga", 0.8333, 0.6667, 0.4962], ["Ga", 0.8333, 0.1667, 0.4962], ["N", 0.1667, 0.6667, 0.4823], ["N", 0.3333, 1.0, 0.4823], ["N", 0.1667, 0.1667, 0.4823], ["N", 0.3333, 0.5, 0.4823], ["N", 0.5, 0.8333, 0.4823], ["N", 0.5, 0.3333, 0.4823], ["N", 0.6667, 0.6667, 0.4823], ["N", 0.8333, 1.0, 0.4823], ["N", 0.6667, 0.1667, 0.4823], ["N", 0.8333, 0.5, 0.4823], ["N", 0.0, 0.8333, 0.4823], ["N", 1.0, 0.3333, 0.4823], ["Ga", 0.1667, 0.6667, 0.4398], ["Ga", 0.3333, 1.0, 0.4398], ["Ga", 0.1667, 0.1667, 0.4398], ["Ga", 0.3333, 0.5, 0.4398], ["Ga", 0.5, 0.8333, 0.4398], ["Ga", 0.5, 0.3333, 0.4398], ["Ga", 0.6667, 0.6667, 0.4398], ["Ga", 0.8333, 1.0, 0.4398], ["Ga", 0.6667, 0.1667, 0.4398], ["Ga", 0.8333, 0.5, 0.4398], ["Ga", 0.0, 0.8333, 0.4398], ["Ga", 1.0, 0.3333, 0.4398], ["N", 0.0, 0.5, 0.4259], ["N", 0.1667, 0.8333, 0.4259], ["N", 0.0, 0.0, 0.4259], ["N", 0.1667, 0.3333, 0.4259], ["N", 0.3333, 0.6667, 0.4259], ["N", 0.3333, 0.1667, 0.4259], ["N", 0.5, 0.5, 0.4259], ["N", 0.6667, 0.8333, 0.4259], ["N", 0.5, 0.0, 0.4259], ["N", 0.6667, 0.3333, 0.4259], ["N", 0.8333, 0.6667, 0.4259], ["N", 0.8333, 0.1667, 0.4259], ["Ga", 0.0, 0.5, 0.3834], ["Ga", 0.1667, 0.8333, 0.3834], ["Ga", 0.0, 0.0, 0.3834], ["Ga", 0.1667, 0.3333, 0.3834], ["Ga", 0.3333, 0.6667, 0.3834], ["Ga", 0.3333, 0.1667, 0.3834], ["Ga", 0.5, 0.5, 0.3834], ["Ga", 0.6667, 0.8333, 0.3834], ["Ga", 0.5, 0.0, 0.3834], ["Ga", 0.6667, 0.3333, 0.3834], ["Ga", 0.8333, 0.6667, 0.3834], ["Ga", 0.8333, 0.1667, 0.3834], ["N", 0.1667, 0.6667, 0.3695], ["N", 0.3333, 1.0, 0.3695], ["N", 0.1667, 0.1667, 0.3695], ["N", 0.3333, 0.5, 0.3695], ["N", 0.5, 0.8333, 0.3695], ["N", 0.5, 0.3333, 0.3695], ["N", 0.6667, 0.6667, 0.3695], ["N", 0.8333, 1.0, 0.3695], ["N", 0.6667, 0.1667, 0.3695], ["N", 0.8333, 0.5, 0.3695], ["N", 0.0, 0.8333, 0.3695], ["N", 1.0, 0.3333, 0.3695], ["H", 0.3333, 1.0, 0.3474], ["H", 0.1667, 0.1667, 0.3474], ["H", 0.3333, 0.5, 0.3474], ["H", 0.5, 0.8333, 0.3474], ["H", 0.6667, 0.6667, 0.3474], ["H", 0.6667, 0.1667, 0.3474], ["H", 0.8333, 0.5, 0.3474], ["H", 0.0, 0.8333, 0.3474], ["H", 1.0, 0.3333, 0.3474], ["Ga", 0.0067, 0.5105, 0.9981], ["Ga", 0.1672, 0.8385, 0.9996], ["Ga", 0.0085, 0.0086, 0.9994], ["Ga", 0.1688, 0.3332, 0.0072], ["Ga", 0.3376, 0.6681, 0.0003], ["Ga", 0.3497, 0.1728, 0.9988], ["Ga", 0.5032, 0.5043, 0.9993], ["Ga", 0.6748, 0.8388, 0.0008], ["Ga", 0.4965, 0.9892, 0.0026], ["Ga", 0.6749, 0.3378, 0.0002], ["Ga", 0.8292, 0.665, 0.9999], ["Ga", 0.8303, 0.1669, 0.9989], ["N", 0.1721, 0.6735, 0.0136], ["N", 0.3339, 0.0013, 0.0144], ["N", 0.1791, 0.1709, 0.0142], ["N", 0.335, 0.5001, 0.0146], ["N", 0.5049, 0.829, 0.0158], ["N", 0.5086, 0.3403, 0.0137], ["N", 0.6668, 0.6689, 0.0147], ["N", 0.8414, 0.0078, 0.014], ["N", 0.6647, 0.1647, 0.0139], ["N", 0.8392, 0.5029, 0.0144], ["N", 0.9988, 0.8361, 0.013], ["N", 0.0008, 0.3361, 0.0125], ["Ga", 0.1674, 0.6678, 0.0559], ["Ga", 0.3329, 1.0, 0.0565], ["Ga", 0.1683, 0.1653, 0.0569], ["Ga", 0.3357, 0.5019, 0.0571], ["Ga", 0.5008, 0.8324, 0.0571], ["Ga", 0.5012, 0.3344, 0.0559], ["Ga", 0.6668, 0.667, 0.0564], ["Ga", 0.8344, 0.001, 0.0561], ["Ga", 0.6663, 0.1666, 0.0562], ["Ga", 0.834, 0.5006, 0.0562], ["Ga", 0.9996, 0.8332, 0.0557], ["Ga", 0.9982, 0.3339, 0.0563], ["N", 0.0, 0.5, 0.0703], ["N", 0.1667, 0.8333, 0.0703], ["N", 0.0, 0.0, 0.0703], ["N", 0.1667, 0.3333, 0.0703], ["N", 0.3333, 0.6667, 0.0703], ["N", 0.3333, 0.1667, 0.0703], ["N", 0.5, 0.5, 0.0703], ["N", 0.6667, 0.8333, 0.0703], ["N", 0.5, 0.0, 0.0703], ["N", 0.6667, 0.3333, 0.0703], ["N", 0.8333, 0.6667, 0.0703], ["N", 0.8333, 0.1667, 0.0703], ["Ga", 0.0, 0.5, 0.1127], ["Ga", 0.1667, 0.8333, 0.1127], ["Ga", 0.0, 0.0, 0.1127], ["Ga", 0.1667, 0.3333, 0.1127], ["Ga", 0.3333, 0.6667, 0.1127], ["Ga", 0.3333, 0.1667, 0.1127], ["Ga", 0.5, 0.5, 0.1127], ["Ga", 0.6667, 0.8333, 0.1127], ["Ga", 0.5, 0.0, 0.1127], ["Ga", 0.6667, 0.3333, 0.1127], ["Ga", 0.8333, 0.6667, 0.1127], ["Ga", 0.8333, 0.1667, 0.1127], ["N", 0.1667, 0.6667, 0.1266], ["N", 0.3333, 1.0, 0.1266], ["N", 0.1667, 0.1667, 0.1266], ["N", 0.3333, 0.5, 0.1266], ["N", 0.5, 0.8333, 0.1266], ["N", 0.5, 0.3333, 0.1266], ["N", 0.6667, 0.6667, 0.1266], ["N", 0.8333, 1.0, 0.1266], ["N", 0.6667, 0.1667, 0.1266], ["N", 0.8333, 0.5, 0.1266], ["N", 0.0, 0.8333, 0.1266], ["N", 1.0, 0.3333, 0.1266], ["Ga", 0.1667, 0.6667, 0.1691], ["Ga", 0.3333, 1.0, 0.1691], ["Ga", 0.1667, 0.1667, 0.1691], ["Ga", 0.3333, 0.5, 0.1691], ["Ga", 0.5, 0.8333, 0.1691], ["Ga", 0.5, 0.3333, 0.1691], ["Ga", 0.6667, 0.6667, 0.1691], ["Ga", 0.8333, 1.0, 0.1691], ["Ga", 0.6667, 0.1667, 0.1691], ["Ga", 0.8333, 0.5, 0.1691], ["Ga", 0.0, 0.8333, 0.1691], ["Ga", 1.0, 0.3333, 0.1691], ["N", 0.0, 0.5, 0.183], ["N", 0.1667, 0.8333, 0.183], ["N", 0.0, 0.0, 0.183], ["N", 0.1667, 0.3333, 0.183], ["N", 0.3333, 0.6667, 0.183], ["N", 0.3333, 0.1667, 0.183], ["N", 0.5, 0.5, 0.183], ["N", 0.6667, 0.8333, 0.183], ["N", 0.5, 0.0, 0.183], ["N", 0.6667, 0.3333, 0.183], ["N", 0.8333, 0.6667, 0.183], ["N", 0.8333, 0.1667, 0.183], ["Ga", 0.0, 0.5, 0.2254], ["Ga", 0.1667, 0.8333, 0.2254], ["Ga", 0.0, 0.0, 0.2254], ["Ga", 0.1667, 0.3333, 0.2254], ["Ga", 0.3333, 0.6667, 0.2254], ["Ga", 0.3333, 0.1667, 0.2254], ["Ga", 0.5, 0.5, 0.2254], ["Ga", 0.6667, 0.8333, 0.2254], ["Ga", 0.5, 0.0, 0.2254], ["Ga", 0.6667, 0.3333, 0.2254], ["Ga", 0.8333, 0.6667, 0.2254], ["Ga", 0.8333, 0.1667, 0.2254], ["N", 0.1667, 0.6667, 0.2393], ["N", 0.3333, 1.0, 0.2393], ["N", 0.1667, 0.1667, 0.2393], ["N", 0.3333, 0.5, 0.2393], ["N", 0.5, 0.8333, 0.2393], ["N", 0.5, 0.3333, 0.2393], ["N", 0.6667, 0.6667, 0.2393], ["N", 0.8333, 1.0, 0.2393], ["N", 0.6667, 0.1667, 0.2393], ["N", 0.8333, 0.5, 0.2393], ["N", 0.0, 0.8333, 0.2393], ["N", 1.0, 0.3333, 0.2393], ["H", 0.3333, 1.0, 0.2615], ["H", 0.1667, 0.1667, 0.2615], ["H", 0.3333, 0.5, 0.2615], ["H", 0.5, 0.8333, 0.2615], ["H", 0.6667, 0.6667, 0.2615], ["H", 0.6667, 0.1667, 0.2615], ["H", 0.8333, 0.5, 0.2615], ["H", 0.0, 0.8333, 0.2615], ["H", 1.0, 0.3333, 0.2615], ["O", 0.8249, 0.0343, 0.7055], ["Ho", 0.8052, 0.1581, 0.866], ["O", 0.6445, 0.8556, 0.6498], ["Ho", 0.3201, 0.0054, 0.6709], ["O", 0.0916, 0.9836, 0.7996], ["Dy", 0.5395, 0.6662, 0.6751], ["O", 0.2694, 0.439, 0.8695], ["O", 0.5657, 0.3551, 0.6981], ["O", 0.9735, 0.2272, 0.9044], ["O", 0.4584, 0.4039, 0.8257], ["O", 0.986, 0.8192, 0.7332], ["O", 0.9627, 0.5897, 0.6983], ["Ho", 0.2504, 0.4496, 0.745], ["O", 0.6435, 0.1008, 0.7573], ["O", 0.1496, 0.8252, 0.6517], ["O", 0.3909, 0.7112, 0.9005], ["Ho", 0.8913, 0.3601, 0.9302], ["Ho", 0.6625, 0.0377, 0.6753], ["O", 0.846, 0.6821, 0.8492], ["O", 0.0666, 0.3369, 0.7131], ["O", 0.691, 0.3342, 0.9599], ["Ho", 0.3121, 0.1785, 0.8018], ["O", 0.5177, 0.26, 0.7762], ["O", 0.8753, 0.4177, 0.759], ["O", 0.2961, 0.9682, 0.7651], ["Ho", 0.2791, 0.4622, 0.8182], ["O", 0.9191, 0.0385, 0.8505], ["O", 0.1213, 0.6895, 0.9047], ["Dy", 0.8648, 0.0247, 0.9338], ["O", 0.5007, 0.5137, 0.9595], ["O", 0.965, 0.9037, 0.9099], ["O", 0.3364, 0.6576, 0.6524], ["O", 0.7421, 0.2428, 0.7024], ["Ho", 0.4273, 0.8749, 0.7448], ["Dy", 0.0224, 0.6335, 0.7428], ["Ho", 0.0061, 0.1432, 0.6755], ["O", 0.3899, 0.1761, 0.9594], ["O", 0.3875, 0.002, 0.9105], ["Ho", 0.9287, 0.7769, 0.8067], ["O", 0.4721, 0.8856, 0.7968], ["Dy", 0.8637, 0.2115, 0.737], ["Ho", 0.9676, 0.7137, 0.9309], ["O", 0.74, 0.7265, 0.6964], ["O", 0.7015, 0.2267, 0.9004], ["O", 0.5893, 0.0604, 0.8514], ["O", 0.5018, 0.4956, 0.6483], ["Ho", 0.3713, 0.3305, 0.6793], ["O", 0.9573, 0.4194, 0.8576], ["Ho", 0.5327, 0.7018, 0.9359], ["Ho", 0.2627, 0.8476, 0.8066], ["Ho", 0.4553, 0.1451, 0.8734], ["O", 0.3595, 0.5058, 0.7033], ["O", 0.7987, 0.6403, 0.961], ["Ho", 0.9939, 0.1394, 0.8018], ["O", 0.1702, 0.3337, 0.6525], ["O", 0.0995, 0.3828, 0.7901], ["O", 0.3445, 0.656, 0.9612], ["Dy", 0.5691, 0.1256, 0.9399], ["O", 0.0397, 0.6705, 0.7958], ["O", 0.4197, 0.5493, 0.782], ["O", 0.0165, 0.5323, 0.959], ["O", 0.5024, 0.0322, 0.647], ["Dy", 0.1703, 0.5708, 0.876], ["O", 0.9307, 0.0509, 0.7592], ["O", 0.3647, 0.05, 0.8299], ["O", 0.2324, 0.6578, 0.7427], ["O", 0.9744, 0.4604, 0.6489], ["Dy", 0.7891, 0.8501, 0.7342], ["O", 0.2831, 0.6876, 0.8384], ["Dy", 0.2959, 0.7888, 0.9347], ["O", 0.5874, 0.7244, 0.8433], ["O", 0.8116, 0.1682, 0.9587], ["Dy", 0.9345, 0.4269, 0.8041], ["Dy", 0.1234, 0.2043, 0.8734], ["O", 0.9852, 0.9681, 0.6507], ["Ho", 0.8045, 0.8305, 0.8743], ["O", 0.1582, 0.8536, 0.9588], ["Dy", 0.1535, 0.5077, 0.6764], ["Ho", 0.494, 0.5113, 0.8681], ["Ho", 0.7879, 0.4718, 0.8656], ["Dy", 0.9447, 0.7755, 0.6772], ["O", 0.7226, 0.388, 0.8198], ["O", 0.6999, 0.86, 0.9612], ["O", 0.7, 0.9385, 0.8948], ["Ho", 0.2091, 0.0512, 0.9325], ["O", 0.0454, 0.0608, 0.961], ["O", 0.8258, 0.1908, 0.8136], ["O", 0.8146, 0.6126, 0.6477], ["O", 0.5672, 0.3732, 0.884], ["Ho", 0.7873, 0.432, 0.6754], ["Dy", 0.6119, 0.4659, 0.7925], ["Ho", 0.5606, 0.21, 0.7297], ["O", 0.2362, 0.2481, 0.7647], ["O", 0.4564, 0.0022, 0.7068], ["Ho", 0.6342, 0.465, 0.9329], ["O", 0.2125, 0.1112, 0.7007], ["O", 0.3455, 0.1798, 0.6465], ["Ho", 0.499, 0.8414, 0.8631], ["O", 0.4729, 0.9423, 0.9641], ["O", 0.7403, 0.7033, 0.7818], ["O", 0.639, 0.639, 0.9032], ["O", 0.2717, 0.1626, 0.8917], ["Dy", 0.572, 0.7558, 0.7914], ["O", 0.8465, 0.1602, 0.6492], ["Dy", 0.1421, 0.0354, 0.7451], ["O", 0.8339, 0.5138, 0.9113], ["O", 0.5792, 0.8045, 0.7459], ["O", 0.1817, 0.2399, 0.8282], ["Dy", 0.6046, 0.131, 0.8022]]}, "structure_after_r2scan": {"lattice_angstrom": [[9.567, 5.524, 0.0], [-9.567, 5.524, 0.0], [0.0, 0.0, 46.081]], "sites_fractional": [["Ga", 0.9977, 0.4918, 0.6111], ["Ga", 0.1587, 0.8248, 0.611], ["Ga", 0.9967, 0.9926, 0.6113], ["Ga", 0.168, 0.3325, 0.6117], ["Ga", 0.3329, 0.6648, 0.6126], ["Ga", 0.3284, 0.1616, 0.6087], ["Ga", 0.4984, 0.4981, 0.6092], ["Ga", 0.6632, 0.835, 0.6105], ["Ga", 0.4954, 0.9975, 0.6076], ["Ga", 0.6638, 0.3287, 0.5999], ["Ga", 0.8263, 0.6557, 0.6095], ["Ga", 0.835, 0.1644, 0.6084], ["N", 0.164, 0.6613, 0.5969], ["N", 0.3256, 0.9936, 0.595], ["N", 0.1619, 0.163, 0.5962], ["N", 0.3317, 0.4983, 0.596], ["N", 0.4952, 0.8303, 0.5953], ["N", 0.4965, 0.3299, 0.5944], ["N", 0.6646, 0.6663, 0.5959], ["N", 0.8325, 0.996, 0.5955], ["N", 0.6667, 0.1627, 0.5939], ["N", 0.8338, 0.4944, 0.594], ["N", 0.9939, 0.8258, 0.596], ["N", 0.0017, 0.3301, 0.5953], ["Ga", 0.1672, 0.6664, 0.554], ["Ga", 0.3314, 0.9985, 0.5529], ["Ga", 0.1648, 0.1665, 0.5536], ["Ga", 0.332, 0.5, 0.5536], ["Ga", 0.4988, 0.8316, 0.5532], ["Ga", 0.4972, 0.3332, 0.5516], ["Ga", 0.6667, 0.6675, 0.5534], ["Ga", 0.8335, 0.9987, 0.5532], ["Ga", 0.6671, 0.1641, 0.5513], ["Ga", 0.8364, 0.5019, 0.5517], ["Ga", 0.9998, 0.8332, 0.5535], ["Ga", 0.0012, 0.3335, 0.5532], ["N", 0.0, 0.5, 0.5386], ["N", 0.1667, 0.8333, 0.5386], ["N", 0.0, 0.0, 0.5386], ["N", 0.1667, 0.3333, 0.5386], ["N", 0.3333, 0.6667, 0.5386], ["N", 0.3333, 0.1667, 0.5386], ["N", 0.5, 0.5, 0.5386], ["N", 0.6667, 0.8333, 0.5386], ["N", 0.5, 0.0, 0.5386], ["N", 0.6667, 0.3333, 0.5386], ["N", 0.8333, 0.6667, 0.5386], ["N", 0.8333, 0.1667, 0.5386], ["Ga", 0.0, 0.5, 0.4962], ["Ga", 0.1667, 0.8333, 0.4962], ["Ga", 0.0, 0.0, 0.4962], ["Ga", 0.1667, 0.3333, 0.4962], ["Ga", 0.3333, 0.6667, 0.4962], ["Ga", 0.3333, 0.1667, 0.4962], ["Ga", 0.5, 0.5, 0.4962], ["Ga", 0.6667, 0.8333, 0.4962], ["Ga", 0.5, 0.0, 0.4962], ["Ga", 0.6667, 0.3333, 0.4962], ["Ga", 0.8333, 0.6667, 0.4962], ["Ga", 0.8333, 0.1667, 0.4962], ["N", 0.1667, 0.6667, 0.4823], ["N", 0.3333, 1.0, 0.4823], ["N", 0.1667, 0.1667, 0.4823], ["N", 0.3333, 0.5, 0.4823], ["N", 0.5, 0.8333, 0.4823], ["N", 0.5, 0.3333, 0.4823], ["N", 0.6667, 0.6667, 0.4823], ["N", 0.8333, 1.0, 0.4823], ["N", 0.6667, 0.1667, 0.4823], ["N", 0.8333, 0.5, 0.4823], ["N", 0.0, 0.8333, 0.4823], ["N", 1.0, 0.3333, 0.4823], ["Ga", 0.1667, 0.6667, 0.4398], ["Ga", 0.3333, 1.0, 0.4398], ["Ga", 0.1667, 0.1667, 0.4398], ["Ga", 0.3333, 0.5, 0.4398], ["Ga", 0.5, 0.8333, 0.4398], ["Ga", 0.5, 0.3333, 0.4398], ["Ga", 0.6667, 0.6667, 0.4398], ["Ga", 0.8333, 1.0, 0.4398], ["Ga", 0.6667, 0.1667, 0.4398], ["Ga", 0.8333, 0.5, 0.4398], ["Ga", 0.0, 0.8333, 0.4398], ["Ga", 1.0, 0.3333, 0.4398], ["N", 0.0, 0.5, 0.4259], ["N", 0.1667, 0.8333, 0.4259], ["N", 0.0, 0.0, 0.4259], ["N", 0.1667, 0.3333, 0.4259], ["N", 0.3333, 0.6667, 0.4259], ["N", 0.3333, 0.1667, 0.4259], ["N", 0.5, 0.5, 0.4259], ["N", 0.6667, 0.8333, 0.4259], ["N", 0.5, 0.0, 0.4259], ["N", 0.6667, 0.3333, 0.4259], ["N", 0.8333, 0.6667, 0.4259], ["N", 0.8333, 0.1667, 0.4259], ["Ga", 0.0, 0.5, 0.3834], ["Ga", 0.1667, 0.8333, 0.3834], ["Ga", 0.0, 0.0, 0.3834], ["Ga", 0.1667, 0.3333, 0.3834], ["Ga", 0.3333, 0.6667, 0.3834], ["Ga", 0.3333, 0.1667, 0.3834], ["Ga", 0.5, 0.5, 0.3834], ["Ga", 0.6667, 0.8333, 0.3834], ["Ga", 0.5, 0.0, 0.3834], ["Ga", 0.6667, 0.3333, 0.3834], ["Ga", 0.8333, 0.6667, 0.3834], ["Ga", 0.8333, 0.1667, 0.3834], ["N", 0.1667, 0.6667, 0.3695], ["N", 0.3333, 1.0, 0.3695], ["N", 0.1667, 0.1667, 0.3695], ["N", 0.3333, 0.5, 0.3695], ["N", 0.5, 0.8333, 0.3695], ["N", 0.5, 0.3333, 0.3695], ["N", 0.6667, 0.6667, 0.3695], ["N", 0.8333, 1.0, 0.3695], ["N", 0.6667, 0.1667, 0.3695], ["N", 0.8333, 0.5, 0.3695], ["N", 0.0, 0.8333, 0.3695], ["N", 1.0, 0.3333, 0.3695], ["H", 0.3333, 1.0, 0.3474], ["H", 0.1667, 0.1667, 0.3474], ["H", 0.3333, 0.5, 0.3474], ["H", 0.5, 0.8333, 0.3474], ["H", 0.6667, 0.6667, 0.3474], ["H", 0.6667, 0.1667, 0.3474], ["H", 0.8333, 0.5, 0.3474], ["H", 0.0, 0.8333, 0.3474], ["H", 1.0, 0.3333, 0.3474], ["Ga", 0.0063, 0.5117, 0.997], ["Ga", 0.1659, 0.8399, 0.999], ["Ga", 0.0082, 0.01, 0.9984], ["Ga", 0.1684, 0.3342, 0.0065], ["Ga", 0.3368, 0.6684, 0.9998], ["Ga", 0.3481, 0.1732, 0.9981], ["Ga", 0.5022, 0.5045, 0.9984], ["Ga", 0.674, 0.8396, 0.9997], ["Ga", 0.4962, 0.9899, 0.002], ["Ga", 0.6743, 0.3396, 0.9993], ["Ga", 0.828, 0.6656, 0.9988], ["Ga", 0.8299, 0.1686, 0.9983], ["N", 0.1714, 0.6745, 0.013], ["N", 0.3336, 0.002, 0.0139], ["N", 0.1781, 0.1714, 0.0137], ["N", 0.3351, 0.501, 0.0142], ["N", 0.5046, 0.8299, 0.0153], ["N", 0.5077, 0.3409, 0.0131], ["N", 0.6662, 0.6698, 0.0139], ["N", 0.8409, 0.0088, 0.0132], ["N", 0.664, 0.1662, 0.0133], ["N", 0.8388, 0.5043, 0.0136], ["N", 0.9976, 0.8368, 0.0124], ["N", 0.0006, 0.3377, 0.012], ["Ga", 0.1671, 0.668, 0.0555], ["Ga", 0.3328, 0.0001, 0.0562], ["Ga", 0.1684, 0.1654, 0.0566], ["Ga", 0.3357, 0.502, 0.0569], ["Ga", 0.501, 0.8326, 0.0568], ["Ga", 0.5012, 0.3345, 0.0556], ["Ga", 0.6668, 0.6672, 0.0559], ["Ga", 0.8342, 0.001, 0.0557], ["Ga", 0.6661, 0.1669, 0.0559], ["Ga", 0.834, 0.5008, 0.0558], ["Ga", 0.9991, 0.8332, 0.0554], ["Ga", 0.998, 0.3342, 0.0561], ["N", 0.0, 0.5, 0.0703], ["N", 0.1667, 0.8333, 0.0703], ["N", 0.0, 0.0, 0.0703], ["N", 0.1667, 0.3333, 0.0703], ["N", 0.3333, 0.6667, 0.0703], ["N", 0.3333, 0.1667, 0.0703], ["N", 0.5, 0.5, 0.0703], ["N", 0.6667, 0.8333, 0.0703], ["N", 0.5, 0.0, 0.0703], ["N", 0.6667, 0.3333, 0.0703], ["N", 0.8333, 0.6667, 0.0703], ["N", 0.8333, 0.1667, 0.0703], ["Ga", 0.0, 0.5, 0.1127], ["Ga", 0.1667, 0.8333, 0.1127], ["Ga", 0.0, 0.0, 0.1127], ["Ga", 0.1667, 0.3333, 0.1127], ["Ga", 0.3333, 0.6667, 0.1127], ["Ga", 0.3333, 0.1667, 0.1127], ["Ga", 0.5, 0.5, 0.1127], ["Ga", 0.6667, 0.8333, 0.1127], ["Ga", 0.5, 0.0, 0.1127], ["Ga", 0.6667, 0.3333, 0.1127], ["Ga", 0.8333, 0.6667, 0.1127], ["Ga", 0.8333, 0.1667, 0.1127], ["N", 0.1667, 0.6667, 0.1266], ["N", 0.3333, 1.0, 0.1266], ["N", 0.1667, 0.1667, 0.1266], ["N", 0.3333, 0.5, 0.1266], ["N", 0.5, 0.8333, 0.1266], ["N", 0.5, 0.3333, 0.1266], ["N", 0.6667, 0.6667, 0.1266], ["N", 0.8333, 1.0, 0.1266], ["N", 0.6667, 0.1667, 0.1266], ["N", 0.8333, 0.5, 0.1266], ["N", 0.0, 0.8333, 0.1266], ["N", 1.0, 0.3333, 0.1266], ["Ga", 0.1667, 0.6667, 0.1691], ["Ga", 0.3333, 1.0, 0.1691], ["Ga", 0.1667, 0.1667, 0.1691], ["Ga", 0.3333, 0.5, 0.1691], ["Ga", 0.5, 0.8333, 0.1691], ["Ga", 0.5, 0.3333, 0.1691], ["Ga", 0.6667, 0.6667, 0.1691], ["Ga", 0.8333, 1.0, 0.1691], ["Ga", 0.6667, 0.1667, 0.1691], ["Ga", 0.8333, 0.5, 0.1691], ["Ga", 0.0, 0.8333, 0.1691], ["Ga", 1.0, 0.3333, 0.1691], ["N", 0.0, 0.5, 0.183], ["N", 0.1667, 0.8333, 0.183], ["N", 0.0, 0.0, 0.183], ["N", 0.1667, 0.3333, 0.183], ["N", 0.3333, 0.6667, 0.183], ["N", 0.3333, 0.1667, 0.183], ["N", 0.5, 0.5, 0.183], ["N", 0.6667, 0.8333, 0.183], ["N", 0.5, 0.0, 0.183], ["N", 0.6667, 0.3333, 0.183], ["N", 0.8333, 0.6667, 0.183], ["N", 0.8333, 0.1667, 0.183], ["Ga", 0.0, 0.5, 0.2254], ["Ga", 0.1667, 0.8333, 0.2254], ["Ga", 0.0, 0.0, 0.2254], ["Ga", 0.1667, 0.3333, 0.2254], ["Ga", 0.3333, 0.6667, 0.2254], ["Ga", 0.3333, 0.1667, 0.2254], ["Ga", 0.5, 0.5, 0.2254], ["Ga", 0.6667, 0.8333, 0.2254], ["Ga", 0.5, 0.0, 0.2254], ["Ga", 0.6667, 0.3333, 0.2254], ["Ga", 0.8333, 0.6667, 0.2254], ["Ga", 0.8333, 0.1667, 0.2254], ["N", 0.1667, 0.6667, 0.2393], ["N", 0.3333, 1.0, 0.2393], ["N", 0.1667, 0.1667, 0.2393], ["N", 0.3333, 0.5, 0.2393], ["N", 0.5, 0.8333, 0.2393], ["N", 0.5, 0.3333, 0.2393], ["N", 0.6667, 0.6667, 0.2393], ["N", 0.8333, 1.0, 0.2393], ["N", 0.6667, 0.1667, 0.2393], ["N", 0.8333, 0.5, 0.2393], ["N", 0.0, 0.8333, 0.2393], ["N", 1.0, 0.3333, 0.2393], ["H", 0.3333, 1.0, 0.2615], ["H", 0.1667, 0.1667, 0.2615], ["H", 0.3333, 0.5, 0.2615], ["H", 0.5, 0.8333, 0.2615], ["H", 0.6667, 0.6667, 0.2615], ["H", 0.6667, 0.1667, 0.2615], ["H", 0.8333, 0.5, 0.2615], ["H", 0.0, 0.8333, 0.2615], ["H", 1.0, 0.3333, 0.2615], ["O", 0.82, 0.0287, 0.7052], ["Ho", 0.8011, 0.1573, 0.8652], ["O", 0.6409, 0.847, 0.6498], ["Ho", 0.3241, 0.9929, 0.6715], ["O", 0.1153, 0.985, 0.7982], ["Dy", 0.5351, 0.6573, 0.6761], ["O", 0.2794, 0.4504, 0.8682], ["O", 0.5802, 0.3628, 0.6972], ["O", 0.968, 0.23, 0.903], ["O", 0.471, 0.439, 0.8173], ["O", 0.9969, 0.8402, 0.7275], ["O", 0.9595, 0.5959, 0.6996], ["Ho", 0.2339, 0.4343, 0.7436], ["O", 0.6334, 0.0993, 0.756], ["O", 0.1466, 0.8252, 0.6513], ["O", 0.3897, 0.7173, 0.9007], ["Ho", 0.883, 0.3581, 0.9295], ["Ho", 0.6513, 0.0233, 0.6756], ["O", 0.8371, 0.6814, 0.8486], ["O", 0.0526, 0.3203, 0.7121], ["O", 0.6881, 0.3391, 0.9587], ["Ho", 0.3212, 0.2083, 0.8028], ["O", 0.5025, 0.2493, 0.7732], ["O", 0.8553, 0.4474, 0.7617], ["O", 0.2482, 0.8852, 0.7601], ["Ho", 0.2686, 0.4791, 0.8166], ["O", 0.9228, 0.0401, 0.8489], ["O", 0.1242, 0.7029, 0.903], ["Dy", 0.862, 0.0268, 0.9331], ["O", 0.499, 0.5125, 0.9585], ["O", 0.9613, 0.9021, 0.9092], ["O", 0.3357, 0.6563, 0.6528], ["O", 0.7333, 0.2306, 0.7014], ["Ho", 0.4135, 0.843, 0.7429], ["Dy", 0.0336, 0.6545, 0.7426], ["Ho", 0.9894, 0.1559, 0.6733], ["O", 0.3835, 0.1727, 0.9585], ["O", 0.383, 0.0059, 0.9099], ["Ho", 0.9293, 0.7881, 0.8078], ["O", 0.466, 0.8832, 0.7947], ["Dy", 0.8467, 0.1903, 0.7364], ["Ho", 0.9677, 0.7156, 0.9298], ["O", 0.7368, 0.7239, 0.6959], ["O", 0.6936, 0.2268, 0.8993], ["O", 0.5846, 0.0561, 0.851], ["O", 0.4986, 0.489, 0.6487], ["Ho", 0.3811, 0.3235, 0.6805], ["O", 0.9581, 0.4252, 0.8567], ["Ho", 0.5272, 0.6986, 0.9353], ["Ho", 0.2598, 0.8546, 0.8067], ["Ho", 0.4585, 0.1478, 0.8724], ["O", 0.3533, 0.4881, 0.7032], ["O", 0.7967, 0.6412, 0.9597], ["Ho", 0.9925, 0.148, 0.8014], ["O", 0.1683, 0.3337, 0.6525], ["O", 0.0873, 0.3823, 0.7882], ["O", 0.3415, 0.6555, 0.9606], ["Dy", 0.5601, 0.1297, 0.9396], ["O", 0.0347, 0.6767, 0.7989], ["O", 0.3783, 0.5772, 0.7786], ["O", 0.0128, 0.532, 0.9576], ["O", 0.5031, 0.0322, 0.6464], ["Dy", 0.1706, 0.5755, 0.8761], ["O", 0.909, 0.0418, 0.7619], ["O", 0.3784, 0.0696, 0.8265], ["O", 0.2159, 0.6328, 0.7301], ["O", 0.9808, 0.4628, 0.6503], ["Dy", 0.7922, 0.8495, 0.7339], ["O", 0.2806, 0.6903, 0.8382], ["Dy", 0.2952, 0.7927, 0.9345], ["O", 0.5929, 0.7357, 0.8425], ["O", 0.8114, 0.1715, 0.958], ["Dy", 0.9297, 0.4309, 0.8039], ["Dy", 0.1257, 0.215, 0.8726], ["O", 0.9894, 0.9799, 0.6519], ["Ho", 0.8044, 0.8343, 0.874], ["O", 0.1545, 0.855, 0.9581], ["Dy", 0.1587, 0.5172, 0.6799], ["Ho", 0.5015, 0.5191, 0.8633], ["Ho", 0.7882, 0.475, 0.8646], ["Dy", 0.9408, 0.7769, 0.6768], ["O", 0.7125, 0.376, 0.8203], ["O", 0.6959, 0.8586, 0.9598], ["O", 0.7022, 0.9443, 0.8929], ["Ho", 0.2062, 0.0508, 0.9307], ["O", 0.0444, 0.0626, 0.9596], ["O", 0.8227, 0.1922, 0.8134], ["O", 0.8144, 0.6069, 0.6478], ["O", 0.566, 0.3765, 0.8801], ["Ho", 0.793, 0.432, 0.6772], ["Dy", 0.6441, 0.4604, 0.7867], ["Ho", 0.5403, 0.1919, 0.7262], ["O", 0.2213, 0.2407, 0.7649], ["O", 0.462, 0.9735, 0.7052], ["Ho", 0.6354, 0.4721, 0.9311], ["O", 0.308, 0.1206, 0.7096], ["O", 0.3326, 0.165, 0.6482], ["Ho", 0.4999, 0.8418, 0.8634], ["O", 0.4747, 0.9451, 0.9632], ["O", 0.746, 0.7011, 0.7805], ["O", 0.6328, 0.64, 0.9013], ["O", 0.2676, 0.1595, 0.8893], ["Dy", 0.5691, 0.7503, 0.7906], ["O", 0.8304, 0.1571, 0.6482], ["Dy", 0.1634, 0.0266, 0.747], ["O", 0.8331, 0.516, 0.91], ["O", 0.5808, 0.7968, 0.7449], ["O", 0.1832, 0.2564, 0.8275], ["Dy", 0.5977, 0.1249, 0.8014]]}, "definitions": "The barrier for holes is the channel's valence edge less the insulator's, and that for electrons is the insulator's conduction edge less the channel's. By our own rule, the glass's valence edge passes over one filled level for every 20 anions, which in oxides usually puts it 0.2 to 0.7 eV under the highest, and with nitrogen can put it further. Its conduction edge passes over up to as many empty levels that are spread over fewer than ten atoms.", "run_times": ["r²SCAN and HSE06 on the channel's crystal in our DFT code (4 atoms): 11 s on 16 vCPUs (Intel Xeon).", "melt, quench and vibrations of the glass with PET-MAD, 6 runs (100 atoms): 1,720 to 2,027 s each on 4 vCPUs (AMD EPYC).", "r²SCAN relaxation of the glass in our DFT code, 6 runs (100 atoms): 150 to 408 s each on 16 vCPUs (Intel Xeon).", "levels of the glass in our DFT code, once with HSE06 and twice with dielectric-dependent PBE0, 6 runs (100 atoms): 287 to 446 s each on 16 vCPUs (Intel Xeon).", "melt and quench of the insulator on the channel with PET-MAD, 10 runs (277 atoms): 789 to 1,380 s each on 16 vCPUs (AMD EPYC, Intel Xeon).", "r²SCAN relaxation of the stack in our DFT code, 10 runs (367 atoms): 320 to 744 s each on 16 vCPUs (AMD EPYC, Intel Xeon)."]}